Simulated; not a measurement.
{"formula": "Ba2Ag5Sn3", "space_group": "Ibam", "property": "relaxed structure and formation energy", "method": {"name": "r²SCAN", "program": "dft", "known_error": "On alloys and other crystals with few anions or none in our tests, it missed measured formation enthalpies by 0.05 eV per atom and volumes by 1.5% on average. Its competing phases and elements may have used any of our builds. Put on one zero, their energies agreed within 0.13 meV per atom in nine of ten, but about one magnetic run in fifty ended in another state."}, "notes": ["A learned potential took the relaxation's first steps, and DFT finished it. No distortion of lower symmetry was looked for, except any that an order of spins or orbitals brings, so the crystal may be unstable against one.", "The values with spin–orbit coupling rest on a further run, with no atom moved. All the others leave it out.", "The hull is built from a list of measured and predicted phases of these elements, in the same method. Most of those were relaxed by a learned potential and then loosely by DFT, which in a few left the potential's cell as it was.", "In our tests the cohesive energies of 22 transition metals missed by 0.4 eV per atom on average, and a compound carries its elements' errors in proportion.", "The states at the Fermi level are averaged over about 0.1 eV.", "A label such as Ag1 counts that element's sites, in the structure's order.", "The formation energy is relative to bcc Ba, fcc Ag and grey Sn.", "Our list of phases has no other structure of this formula, so none was compared.", "r²SCAN puts grey tin, the reference for Sn, about 0.1 eV per atom too far below white tin, the metal (against the real difference in Mehl et al., arXiv:2010.07168). So a metal's formation energy can be about 0.1 eV too high for each Sn atom, as our fit to measured intermetallics also finds, with a wide scatter. That changes its energy above the hull only where elemental Sn is a competing phase."], "values": {"formation_energy_eV_per_atom": -0.35, "energy_above_hull_meV_per_atom": 47, "cohesive_energy_eV_per_atom": 3.17, "band_gap_eV": 0.0, "states_at_fermi_level_per_eV_per_atom": 0.43, "unenhanced_sommerfeld_coefficient_mJ_per_K2_per_mol_of_atoms": 1.01, "density_g_per_cm3": 7.38, "volume_Å3_per_atom": 26.34, "magnetic_order": "none", "formation_energy_with_spin_orbit_eV_per_atom": -0.351, "band_gap_with_spin_orbit_eV": 0.0, "states_at_fermi_level_with_spin_orbit_per_eV_per_atom": 0.43, "dimensions_of_bonding": 3, "is_polar": false, "nearest_neighbours_Å": {"Ag–Sn": 2.76, "Ba–Ag": 3.49}, "neighbours": {"Ba": "10 Ag at 3.49 to 3.77 Å and 6 Sn at 3.64 to 3.86 Å [1 more Sn at 4.05 Å]", "Ag1": "4 Sn at 2.83 Å, 4 Ag (2 at 3.44 and 2 at 3.59 Å) and 4 Ba at 3.60 Å", "Ag2": "3 Sn (2 at 2.82 and 1 at 3.10 Å), 5 Ag (2 at 2.84, 2 at 3.44 and 1 at 3.59 Å) and 4 Ba (2 at 3.73 and 2 at 3.77 Å)", "Ag3": "3 Sn (1 at 2.76 and 2 at 2.83 Å), 2 Ag at 2.84 Å and 4 Ba (1 at 3.49, 1 at 3.65 and 2 at 3.71 Å)", "Sn1": "6 Ag (4 at 2.83 and 2 at 3.10 Å), 2 Sn at 3.44 Å and 4 Ba at 3.86 Å [distorted cuboctahedron]", "Sn2": "5 Ag (1 at 2.76, 2 at 2.82 and 2 at 2.83 Å) and 4 Ba (1 at 3.64, 2 at 3.69 and 1 at 3.72 Å) [1 more Ba at 4.05 Å]"}, "lowest_mixture_of_other_formulas": [{"formula": "Ba2AgSn3", "space_group": "Fddd", "share_of_atoms": 0.6, "formation_energy_eV_per_atom": -0.662, "structure_is_by_analogy": true}, {"formula": "Ag", "share_of_atoms": 0.4}], "energy_above_that_mixture_meV_per_atom": 47}, "structure": {"cell": {"a": 11.458, "b": 13.382, "c": 6.871}, "sites": [["Ba", "8j", 0.2353, 0.1241, 0], ["Ag", "4a", 0, 0, 0.25], ["Ag", "8g", 0, 0.2683, 0.25], ["Ag", "8j", 0.1428, 0.3851, 0], ["Sn", "4b", 0.5, 0, 0.25], ["Sn", "8j", 0.1178, 0.8653, 0]], "relaxed_in": "r²SCAN", "before_relaxation": {"source": "a calculated one from the Alexandria database", "space_group": "Ibam", "cell": {"a": 11.548, "b": 13.481, "c": 6.94}, "sites": [["Ba", "8j", 0.2373, 0.1244, 0], ["Ag", "4a", 0, 0, 0.25], ["Ag", "8g", 0, 0.2664, 0.25], ["Ag", "8j", 0.1426, 0.3849, 0], ["Sn", "4b", 0.5, 0, 0.25], ["Sn", "8j", 0.1184, 0.8661, 0]]}}, "notes_on_the_results": {"notes": ["The relaxed crystal is itself among the listed phases, one from Alexandria.", "No lower state came from starting with parallel or opposed spins."]}, "run_times": {"relaxation_and_ground_state": ["The learned potential PET-MAD, first guess at the structure, which DFT may not use (20 atoms): 13 s on 4 vCPUs (Intel Xeon).", "r²SCAN single point, 2 runs (20 atoms): 41 s (75 k-points, light settings) and 46 s (24 k-points, spin-polarised) on 4 vCPUs (Intel Xeon).", "r²SCAN single point, 10 runs: from 16 s (20 atoms, 75 k-points, spin-polarised, light settings) to 2.8 min (40 atoms, 48 k-points, spin-polarised, light settings) on 16 vCPUs (Intel Xeon), summing to 7.7 min.", "r²SCAN relaxation (20 atoms, 96 k-points, 4 steps): 37 s on 16 vCPUs (Intel Xeon).", "r²SCAN single point with band energies (20 atoms, 96 k-points, bands at 108 k-points): 81 s on 16 vCPUs (Intel Xeon).", "r²SCAN single point with density of states (20 atoms, 45 k-points, 360-point k-mesh for the density of states): 51 s on 16 vCPUs (Intel Xeon).", "r²SCAN+SOC single point with density of states (20 atoms, 45 k-points, 360-point k-mesh for the density of states): 96 s on 16 vCPUs (Intel Xeon).", "Together these used 3.3 vCPU-hours."]}}